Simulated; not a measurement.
{"formula": "EuMnO3", "space_group": "Pnma", "property": "the elastic constants, and the bulk, shear and Young's moduli", "method": {"name": "small strains, starting from the crystal as relaxed in r²SCAN+D3", "program": "our DFT code", "run_in": "r²SCAN+D3", "as_run": ["Our DFT code strained the relaxed crystal, in r²SCAN+D3."], "in_general": "The cell is strained slightly along each independent direction, its atoms are relaxed, and the elastic constants are read from the stresses, in the ground state's own method and magnetic order. The moduli are Hill's means for a dense polycrystal at 0 K. They say how a perfect crystal gives at first, and nothing of when it yields or breaks. Our DFT code, VASP or ABINIT gives the forces and stresses, and our own scripts fit the constants to them. Outside our DFT code they also relax the atoms, and they correct VASP's stress for its cutoff.", "caveats": ["The ground state's runs didn't search the filling of the open d or f shell, so a state of lower energy, perhaps with a gap, may have been missed."]}, "notes": ["Our DFT code strained the relaxed crystal, in r²SCAN+D3."], "caution": "Some of these results are doubtful; see the notes after them.", "structure": {"cell": {"a": 5.401, "b": 7.66, "c": 5.389}, "sites": [["Eu", "4c", 0.0305, 0.25, 0.4955], ["Mn", "4a", 0, 0, 0], ["O", "4c", 0.4905, 0.25, 0.5618], ["O", "8d", 0.2142, 0.5321, 0.7146]], "relaxed_in": "r²SCAN+D3", "starting_structure": "a measured one from the Crystallography Open Database"}, "values": {"bulk_modulus_in_GPa": null, "shear_modulus_in_GPa": null, "Young's_modulus_in_GPa": null}, "notes_on_the_results": {"notes": ["Stiffness: no reliable result. A strained cell lies 1.6 meV per atom higher than it would if its stress were linear in the strain, so the stresses give no reliable elastic constants. That can happen where a strain lets an open shell's orbitals or spins settle into another state, or where the crystal is near an instability.", "A linear fit to the stresses all the same gives, in GPa, C₁₁ = 267, C₁₂ = 127, C₁₃ = 126, C₂₂ = 296, C₂₃ = 151, C₃₃ = 302, C₄₄ = 103, C₅₅ = 63.2, C₆₆ = 107 (atoms relaxed under strains of about 2%, x along a and y in the plane of a and b). Hill's mean of those gives a bulk modulus of 185 GPa and a shear modulus of 83.6 GPa. These numbers may be far off, and don't count as results."]}, "run_times": {"this_calculation": ["Our DFT code, r²SCAN+D3 relaxation in a fixed cell for the elastic constants, 7 runs (20 atoms, 1,152 k-points, spin-polarised): from 8.8 min (4 steps) to 25 min (5 steps) on 16 vCPUs (AMD EPYC), summing to 1.9 h."]}}